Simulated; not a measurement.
{"formula": "Sc2VAuN", "space_group": "P4/mmm", "property": "magnetic ground state among collinear orders", "method": {"name": "r²SCAN", "program": "dft", "known_error": "On metals of V to Ni other than oxides and halides in our tests, it told rightly whether a magnet has a net moment or is an antiferromagnet in 82 of 96, made strong magnets' net moments 14% too large on average, and gave moments to 13 of 22 that have no magnetic order. Its competing phases and elements may have used any of our builds. Put on one zero, their energies agreed within 0.13 meV per atom in nine of ten, but about one magnetic run in fifty ended in another state."}, "notes": ["The moments are spins alone, and a site's is that within a sphere whose radius is about 0.4 of its atom's shortest bond.", "The values with spin–orbit coupling rest on a further run, with no atom moved and the spins started along c. All the others leave it out.", "Plain r²SCAN's moments in the antiferromagnetic metals that we tested were about right where the measured ones are large, but 1 to 2 μB too high where those are about 2 μB or less. Plain r²SCAN also gives moments, small or large, to many metals that have no magnetic order."], "caution": "Some of these results are doubtful; see the notes after them.", "structure": {"cell": {"a": 4.456, "c": 3.911}, "sites": [["Sc", "2e", 0, 0.5, 0.5], ["V", "1a", 0, 0, 0], ["Au", "1c", 0.5, 0.5, 0], ["N", "1b", 0, 0, 0.5]], "relaxed_in": "r²SCAN", "starting_structure": "a calculated one from the Alexandria database"}, "values": {"magnetic_order": "antiferromagnetic", "kind_of_order_is_decided_in_this_method": true, "net_moment_μB_per_formula_unit": 0.0, "site_moments_μB": {"Sc": [0.04, -0.04, 0.0], "V": [1.43, -1.43], "N": [0.08, -0.08]}, "with_spin_orbit": {"sizes_of_spin_moments_μB": {"V": 1.44}}, "without_it_on_the_same_k_points": {"sizes_of_spin_moments_μB": {"V": 1.44}}, "list_of_orders": [{"order": "the ground state's order (spins opposed in none of the V–V pairs at 3.90 Å and half at 4.47 Å)", "energy_meV_per_magnetic_atom": -18.4}, {"order": "parallel spins", "energy_meV_per_magnetic_atom": 0}, {"order": "spins opposed in none of the V–V pairs at 3.90 Å and all at 4.47 Å", "energy_meV_per_magnetic_atom": 40}, {"order": "spins opposed in all of the V–V pairs at 3.90 Å and all at 4.47 Å", "energy_meV_per_magnetic_atom": 43}]}, "ground_state": {"method": "r²SCAN", "program": "dft", "energy_above_hull_meV_per_atom": 55}, "notes_on_the_results": {"notes": ["By their coarse meshes of k-points, the list's energies can be several meV off.", "Spins are parallel out to 3.91 Å, and opposed in half of the V–V pairs at 4.46 Å and in half at 5.93 Å. The spins form alternating (100) layers, 4.5 Å apart. The pairs that N bridges at over 140° are V–N–V at 3.91 Å (180°), all parallel.", "This is the lowest state found from seven collinear starts. The list's distances and energies, per V, are from rougher runs with fewer k-points, on the structure relaxed from parallel spins. With the two compared states relaxed and with the full k-points, this state lies 19.8 meV per V below parallel spins. The list leaves out further states, from +53 up."]}}